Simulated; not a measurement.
{"formula": "VFeRu2", "space_group": "Fm-3m", "property": "Bader charges", "method": {"name": "r²SCAN, with Bader's analysis of the density", "program": "our DFT code", "known_error": "In our tests on over 100 crystals, our DFT code's and VASP's mean charges of an element differed by 0.01 e in the median, and by about 0.3 e at most, in perchlorates, where our DFT code's match a calculation with all the electrons."}, "notes": ["A Bader charge is not an oxidation state: in a salt it's usually smaller, and in an alloy it also counts how the atoms share the space.", "Our own script averages the atoms' charges, and gives any maximum of the density on a bond between two like atoms of a non-metal or metalloid to those atoms.", "Electrons between the atoms, as in an electride, count as an atom's unless the density has a maximum there.", "The remaining notes are on the crystal's structure and ground state.", "r²SCAN can give a metal moments that are too large, or that the real one lacks, and can choose the wrong order."], "structure": {"cell": {"a": 5.964}, "sites": [["V", "4a", 0, 0, 0], ["Fe", "4b", 0.5, 0.5, 0.5], ["Ru", "8c", 0.25, 0.25, 0.25]], "relaxed_in": "r²SCAN", "starting_structure": "a calculated one from the Materials Project"}, "values": {"mean_charges_e": {"V": 1.18, "Fe": 0.51, "Ru": -0.85}, "mean_basin_volumes_Å3": {"V": 9.2, "Fe": 10.3, "Ru": 16.8}}, "ground_state": {"method": "r²SCAN", "program": "our DFT code", "energy_above_hull_meV_per_atom": 0, "magnetic_order": "ferromagnetic"}, "run_times": {"this_property": ["Our DFT code, r²SCAN single point with Bader charges (4 atoms, 16×16×16 k-mesh, spin-polarised): 31 s on 4 vCPUs (AMD EPYC)."]}}